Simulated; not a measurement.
{"formula": "IrSiTe", "space_group": "P2_1/c", "property": "electric field gradients and quadrupole couplings", "method": {"name": "r²SCAN", "program": "dft", "known_error": "These runs use's own PAW data, which differ from the ground state's."}, "notes": ["The gradients are for atoms at rest. Vzz is the tensor's principal value of largest size. A coupling is the size of eQVzz/h, for the isotope's tabulated quadrupole moment Q (Stone, IAEA, INDC(NDS)-0833, 2021).", "Spin–orbit coupling is left out, which can move the gradients at and beside Ir and Te. In our tests it moved some heavy elements' by next to nothing, and Bi's in Bi₂Se₃ by over half."], "caution": "The crystal's structure or ground state is in some doubt; see the notes after the results.", "values": {"sites": {"Ir": {"Vzz_1e21_V_per_m2": 13.0, "asymmetry": 0.16, "Vzz_axis": "at 85° to its shortest bond (to Si)", "isotope": "191Ir", "quadrupole_coupling_size_MHz": 257, "highest_NQR_line_MHz": 129}, "Si": {"Vzz_1e21_V_per_m2": -7.59, "asymmetry": 0.39}, "Te": {"Vzz_1e21_V_per_m2": -10.5, "asymmetry": 0.58}}}, "structure": {"cell": {"a": 6.358, "b": 6.289, "c": 6.363, "beta": 113.54}, "sites": [["Ir", "4e", 0.2108, 0.016, 0.2058], ["Si", "4e", 0.143, 0.1477, 0.8328], ["Te", "4e", 0.3405, 0.6191, 0.1417]], "relaxed_in": "r²SCAN", "starting_structure": "a calculated one from the Alexandria database"}, "ground_state": {"method": "r²SCAN", "program": "dft", "energy_above_hull_meV_per_atom": 0, "magnetic_order": "none"}, "notes_on_the_results": {"notes": ["By Löwdin's projections in the DFT code, Ir's d orbitals hold 8.10 electrons, and dxy + dx²−y² − (dxz + dyz)/2 − dz² is +0.09, with z along the axis of Vzz. These counts move charge from anions to cations, so they compare only between sites with like neighbours, and to about 0.03 electron. A positive imbalance makes Vzz more positive, but uneven p orbitals, which aren't counted, often outweigh it.", "The gradient at Ir is less sure than the known error says.", "The remaining notes are on the crystal's structure and ground state.", "Without spin–orbit coupling, a narrow gap in r²SCAN of a compound of Sb, Te, Hg or Tl can be too wide as well as too narrow."]}, "run_times": {"this_property": ["r²SCAN single point with electric field gradients (12 atoms, 180 k-points): 19 s on 4 vCPUs (Intel Xeon).", "r²SCAN single point (12 atoms, 180 k-points): 27 s on 4 vCPUs (AMD EPYC).", "Together these used 3.1 vCPU-minutes."]}}